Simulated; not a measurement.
{"formula": "LaTi6O12", "space_group": "Cm", "property": "refractive index and optical absorption", "method": {"name": "r²SCAN+U by independent particles, moved to HSE06's gap, without excitons, local fields, phonons or spin–orbit coupling", "program": "dft", "known_error": "We have no test on magnets, and in our tests on 54 other crystals with direct gaps over 1.2 eV, it missed the refractive index measured below the gap by 3% on average."}, "notes": ["In a magnet one shift for all transitions is crude, and those within an ion's own shell, which colour many such crystals, are missing. r²SCAN+U misplaces the f levels of La, so the transitions from or to them are unreliable.", "HSE06 can hold up moments and open a false gap in a compound that is really a metal, as many with one d electron or a mixed valence are.", "The onsets share the error of HSE06's gap. In our tests on seven magnetic oxides of Ti or V, HSE06's gap was 0.9 to 2.2 eV wider than the measured one.", "Coordinates of k are in the reciprocal axes of the conventional cell.", "The remaining notes are on the crystal's structure and ground state.", "r²SCAN+U can choose the wrong magnetic order, or give one to a crystal that really has none.", "A U can give moments to a compound with one d electron that really has none, as it does the metal SrVO₃, and VO₂, whose ions really pair.", "With a U, an order of the d orbitals can distort a crystal far more than it really does."], "caution": "The crystal's structure or ground state is in some doubt; see the notes after the results.", "structure": {"cell": {"a": 13.691, "b": 9.012, "c": 9.476, "beta": 130.76}, "sites": [["La", "4b", 0, 0.2352, 0], ["Ti", "2a", 0.1593, 0, 0.8387], ["Ti", "2a", 0.3625, 0, 0.5547], ["Ti", "2a", 0.6489, 0, 0.4782], ["Ti", "2a", 0.8312, 0, 0.1953], ["Ti", "4b", 0.1368, 0.1587, 0.4803], ["Ti", "4b", 0.1611, 0.3306, 0.8273], ["Ti", "4b", 0.342, 0.1671, 0.2064], ["Ti", "4b", 0.3507, 0.3356, 0.5455], ["O", "2a", 0.1349, 0, 0.6169], ["O", "2a", 0.1689, 0, 0.3689], ["O", "2a", 0.209, 0, 0.0878], ["O", "2a", 0.4537, 0, 0.2747], ["O", "2a", 0.5453, 0, 0.7635], ["O", "2a", 0.7876, 0, 0.9486], ["O", "2a", 0.8448, 0, 0.6884], ["O", "2a", 0.8634, 0, 0.4255], ["O", "4b", 0.0397, 0.1774, 0.7705], ["O", "4b", 0.135, 0.3347, 0.6096], ["O", "4b", 0.1552, 0.3273, 0.3499], ["O", "4b", 0.2005, 0.3234, 0.0822], ["O", "4b", 0.2954, 0.1777, 0.9496], ["O", "4b", 0.3351, 0.1761, 0.6762], ["O", "4b", 0.3649, 0.1735, 0.4197], ["O", "4b", 0.4574, 0.3293, 0.2674]], "relaxed_in": "r²SCAN+U (U = 1.4 eV on Ti)", "starting_structure": "a calculated one from the Materials Project"}, "values": {"refractive_index_at_long_wavelengths": 2.71, "electronic_permittivity": 7.35, "refractive_index_at_589_nm": 1.82, "refractive_index_at_589_nm_by_polarisation": {"along b": 1.69, "along a": 1.65, "perpendicular to the ab plane": 2.23}, "birefringence_at_long_wavelengths": 0.512, "birefringence_at_589_nm": 0.579, "abbe_number": null, "onset_of_direct_absorption_at_1_per_μm_eV": 1.23, "onset_above_band_gap_eV": 0.08, "onset_of_direct_absorption_at_10_per_μm_eV": 1.3, "direct_absorption_at_589_nm_per_μm": 20, "efficiency_of_an_ideal_solar_cell_0.5_μm_thick_by_direct_absorption_percent": 30.2}, "ground_state": {"method": "r²SCAN+U", "program": "dft", "energy_above_hull_meV_per_atom": 62, "magnetic_order": "ferromagnetic", "kind_of_order_is_decided_in_this_method": false}, "notes_on_the_results": {"notes": ["Every transition is moved up by 0.57 eV, which makes the least direct gap 1.21 eV, as in HSE06. The band gap in HSE06 is 1.15 eV, and without phonons nothing is absorbed between the two. The calculated cell is nearly 3 copies of a smaller one, whose bands it folds together, so the least direct gap here may be an indirect gap of that smaller cell.", "The transition across r²SCAN+U's least direct gap, at a point near k = (0, 0.35, 0) in this cell's folded zone, is weak: its Kane energy 2|p|²/m is 0.02 eV, as a mean over polarisations. No transition at that point up to 3.0 eV higher has a mean Kane energy of 1 eV. But absorption is strong just above that gap, so the transition across the least direct gap doesn't describe the edge.", "The polarisations' onsets lie close together: their spread, from where one reaches 1 per μm to where all do, is 0.06 eV.", "Up to 8 eV, the mean ε₂, smoothed by 0.1 eV, has peaks of 8.4 at 1.5 eV and 6.1 at 5.6 eV.", "Light of 589 nm lies above the direct gap, so the index there is the real part of a complex one, which we haven't tested and which can change fast with the wavelength. The mean index doesn't rise from 656 nm to 486, where it is 1.89 and 1.84, so it has no Abbe number.", "Sunlight (AM1.5G) offers 42.5 mA/cm² above the band gap of 1.15 eV, of which a film 500 nm thick on a mirror, with no reflection at its front, absorbs 38.4 by direct transitions. With only the radiative loss of a perfect absorber with that gap, a film's efficiency would be 30.2%.", "The remaining notes are on the crystal's structure and ground state.", "The crystal's relaxation began in space group C2/m with 38 atoms in the primitive cell, and didn't keep that symmetry.", "Learned potentials relaxed some other structures of this formula and put them higher, and DFT didn't calculate them, so one may still be lower.", "The magnetic order is undecided, since the lowest states are too close to rank with confidence.", "The gap depends on the order: in r²SCAN+U and on the same k-points, another state, with opposed spins and no net moment, has a gap that is 0.05 eV wider."]}, "run_times": {"this_property": ["HSE06 single point with band energies (38 atoms, 16 k-points, bands at 6 k-points, spin-polarised): 2.7 min on 16 vCPUs (AMD EPYC).", "r²SCAN+U single point with independent-particle optics (38 atoms, 100 k-points, 343 bands, k·p interpolation between the k-points, spin-polarised): 5.2 min on 16 vCPUs (AMD EPYC).", "r²SCAN+U single point with independent-particle optics (38 atoms, 100 k-points, 1 k-point for the optics, 131 empty bands, spin-polarised): 4.4 min on 16 vCPUs (AMD EPYC).", "Together these used 3.3 vCPU-hours."]}}